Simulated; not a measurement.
{"formula": "Rb2Ag2PaTe4", "space_group": "C2/m", "property": "band gap", "method": {"name": "HSE06, without phonons or spin–orbit coupling", "program": "dft", "known_error": "We have no test on such magnets, and in our tests on four magnetic dioxides of actinides HSE06 missed the measured gap by 0.3 eV on average."}, "notes": ["Whether the gap is direct is judged in the zone of the magnetic cell, which is twice as large as the crystal's primitive cell and folds its bands.", "Spin–orbit coupling, which is left out, splits a partly filled f shell, and may change this gap markedly.", "The remaining notes are on the crystal's structure and ground state.", "Few compounds of Pa have been made, so a missing competing phase is likelier than usual.", "A partly filled 5f shell has several states in r²SCAN, and a calculation can end in one that is up to 0.1 eV per atom above the lowest, with another gap and another ranking of the magnetic orders.", "r²SCAN+rVV10 can choose the wrong magnetic order, or give one to a crystal that really has none."], "caution": "The crystal's structure or ground state is in some doubt; see the notes after the results.", "structure": {"cell": {"a": 16.398, "b": 4.522, "c": 8.607, "beta": 109.73}, "sites": [["Rb", "4i", 0.1347, 0, 0.5721], ["Ag", "4i", 0.3152, 0, 0.0116], ["Pa", "2a", 0, 0, 0], ["Te", "4i", 0.1964, 0, 0.196], ["Te", "4i", 0.4861, 0, 0.24]], "relaxed_in": "r²SCAN+rVV10", "starting_structure": "a calculated one from the Alexandria database"}, "values": {"band_gap_eV": 1.31, "gap_type": "direct", "least_direct_gap_eV": 1.31, "band_gap_with_spin_orbit_eV": null}, "ground_state": {"method": "r²SCAN+rVV10", "program": "dft", "energy_above_hull_meV_per_atom": 0, "band_gap_eV": 0.8, "band_gap_with_spin_orbit_eV": 0.62, "magnetic_order": "antiferromagnetic"}, "notes_on_the_results": {"notes": ["HSE06 with spin–orbit coupling isn't set up here for magnets. The change that the coupling makes in r²SCAN+rVV10 would leave a gap of 1.13 eV, but what it does to this partly filled shell there needn't hold in HSE06.", "The remaining notes are on the crystal's structure and ground state.", "The ground state's moments on protactinium are the spins alone, without the orbital moments that spin–orbit coupling brings. The real moments on protactinium, and their order, may be quite different, or they may vanish.", "The ground state's band edges weren't searched for again with spin–orbit coupling, so its gap with that may be too wide."]}, "run_times": {"this_property": ["HSE06 single point with band energies, 2 runs (18 atoms, 18 k-points, bands at 9 k-points, spin-polarised): 17 to 31 min each on 32 vCPUs (Intel Xeon).", "PBEsol+U single point, 2 runs (18 atoms, 8 k-points, spin-polarised): 32 s to 9.3 min each on 4 vCPUs (Intel Xeon).", "PBEsol+U search for the lowest filling of the orbitals (18 atoms, 8 k-points, spin-polarised, light settings): 7.0 min on 4 vCPUs (Intel Xeon).", "Together these used 27 vCPU-hours."]}}